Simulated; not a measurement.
{"reaction": "AlMe2Cl + NH3 → AlMeCl(NH2) + CH4", "what": "Exchange of Me in chlorodimethylaluminium (DMAC) with NH3, in the gas", "ligands": {"Me": "methyl", "NH2": "amido"}, "about": "Each species is calculated as one uncharged molecule in vacuum, in its lowest form found, whatever its form in a real solid, liquid or vapour. Molecules are chosen to fill series, and some have never been made.", "series": ["Exchange of Me in MMe2Cl with NH3, in the gas", "Exchange of Me in AlMe2Z with NH3, in the gas", "Exchange of Me in AlMe2Cl with a co-reactant, in the gas"], "method": {"program": "The DFT code, in Gaussian basis sets, with all electrons and scalar relativity (X2C).", "structures": "Shapes, conformers and spins were searched with the learned potential OrbMol-v2. The lowest few of each spin were then relaxed in PBE0-D3(BJ), which also gave the harmonic vibrations. That used x2c-TZVPPall on C and H, and the energies' basis on other atoms.", "energies": "Single points on those structures, each with a search for lower electronic states, in x2c-TZVPPall (quadruple zeta from K on) with added diffuse functions, and with no counterpoise correction. Open shells are unrestricted, and so is a singlet where that lowers it. Each species has the spin that is lowest in ωB97M-V, which is the main method. ωB97M(2) is a double hybrid.", "CCSD(T)": "On restricted Hartree–Fock orbitals, in x2c-TZVPPall, plus MP2's change on going to x2c-QZVPPall with added diffuse functions. Hf to Hg instead have cc-pwCVTZ-PP and cc-pwCVQZ-PP, with core potentials. The valence is correlated, with any shells just under it, and the rest is frozen. It isn't extrapolated to a complete basis.", "thermal_terms": "An ideal gas at 1 bar, of rigid rotors with PBE0-D3(BJ)'s unscaled harmonic vibrations. The entropy of modes under about 100 cm⁻¹ is damped by Grimme's formula. Only one conformer counts, so entropies and free energies of floppy molecules are rough. All the methods share these terms, and the spin–orbit shift.", "charges_and_bond_orders": "Intrinsic charges and spin populations come from the DFT code's own form of intrinsic atomic orbitals, and bond orders are Wiberg–Mayer indices in similar orbitals.", "spin_orbit_coupling": "Only degenerate radicals' first-order lowering is counted, from their PBE0 orbitals, or for a free atom from the DFT code's built-in PBE atom."}, "check_against_measurements": "This reaction counts as unchecked, as the check had too few cases like it. On 30 measured exchange enthalpies (nearly all the mean, per ligand, of replacing all of a centre's halides, methyls or hydrides with HF or water), ωB97M-V is off by a mean of 5 kJ/mol (11%), and passes the marks that were set beforehand.", "check_of_the_search": "Of 139 random reactions that were searched again, with 2.5 times the effort and other random starts, 0 of 263 species and 2 of 32 saddles came out over 4 kJ/mol lower. The largest fall in a barrier was 41 kJ/mol (13%). The reaction enthalpies moved by a mean of 0.1 kJ/mol (0.04%). That leaves out 1 whose repeat hadn't ended.", "products_less_reactants": {"enthalpy_at_298_K_kJ_per_mol": {"ωB97M-V": -94.6, "PBE0-D3(BJ)": -90.6, "r²SCAN-D4": -97.8, "ωB97M(2)": -96.2, "CCSD(T)": -98.1}, "agreement": "The 5 values agree on its sign. They span 7 kJ/mol, or 8% of ωB97M-V's.", "its_parts_kJ_per_mol": {"ωB97M-V electronic energy": -95.5, "spin–orbit shift": 0.0, "PBE0-D3(BJ) zero-point energy": 2.6, "heating to 298 K": -1.7}, "PBE0-D3(BJ)_entropy_at_298_K_J_per_mol_K": -17, "ωB97M-V_Gibbs_energy_at_1_bar_kJ_per_mol": {"298 K": -89, "500 K": -87, "700 K": -85}, "D3(BJ)_dispersion's_part_of_PBE0's_value_kJ_per_mol": 0.7}, "barrier": {"path": "One step, in the reactant's spin, in which one molecule of the co-reactant binds to the centre, and passes a hydrogen to the leaving ligand's donor atom. No other mechanism was searched, and one may be faster. Any complex of the two reactants isn't calculated here. Where a Lewis acid meets a base such as NH3 or H2O, the barrier from their complex can be higher by 100 kJ/mol or more.", "search": "It's the lowest found in 16 tries with the learned potential OrbMol-v2, refined in PBE0-D3(BJ). Only the potential's own saddle, which lies close by, was followed downhill to both sides.", "check_against_measurements": "This kind of step is unchecked, as the check had no such case. A check on 9 measured activation energies (of β-hydride elimination from alkyls of B, Al and Ga, and of the decay of SiH4, Si2H6 and GeH4) missed its marks, as only 5 gave a saddle in PBE0. With ωB97M-V added for such saddles, 9 of the same cases give one, and ωB97M-V is off by a mean of 10 kJ/mol (6.3%), and most on Si2H6, whose saddle lies under its products. Its changes between like molecules are 83% off, and too few are clear for a verdict.", "from_the_separate_reactants_to_the_saddle_without_tunnelling": {"enthalpy_at_298_K_kJ_per_mol": {"ωB97M-V": 18.5, "PBE0-D3(BJ)": 4.0, "r²SCAN-D4": -3.3, "ωB97M(2)": 22.0, "CCSD(T)": 20.2}, "agreement": "The 5 values leave its sign open, as at least one is within 4 kJ/mol of zero. They span 25 kJ/mol, or 136% of ωB97M-V's.", "its_parts_kJ_per_mol": {"ωB97M-V electronic energy": 25.8, "spin–orbit shift": 0.0, "PBE0-D3(BJ) zero-point energy": -1.6, "heating to 298 K": -5.6}, "PBE0-D3(BJ)_entropy_at_298_K_J_per_mol_K": -154, "ωB97M-V_Gibbs_energy_at_1_bar_kJ_per_mol": {"298 K": 64, "500 K": 95, "700 K": 124}, "D3(BJ)_dispersion's_part_of_PBE0's_value_kJ_per_mol": -9.7}, "saddle_in_PBE0-D3(BJ)": {"imaginary_wavenumber_cm⁻¹": 1428, "breaking": [{"bond": "N–H", "length_Å": 1.351, "order": 0.4}, {"bond": "Al–C", "length_Å": 2.153, "order": 0.34}], "forming": [{"bond": "C–H", "length_Å": 1.417, "order": 0.39}, {"bond": "Al–N", "length_Å": 1.895, "order": 0.52}], "moving_hydrogen's_intrinsic_charge_e": 0.28, "centre's_intrinsic_charge_e": 1.17, "atoms_Å": "Al 0.000 0.000 0.000; C -1.754 -0.240 0.794; H -1.705 -0.849 1.700; H -2.430 -0.749 0.101; H -2.216 0.714 1.063; C 1.221 1.266 1.241; H 0.716 2.043 1.818; H 2.269 1.541 1.101; H 1.259 0.374 1.884; Cl 1.196 -1.678 -0.523; N 0.243 1.372 -1.284; H 0.858 1.564 -0.096; H 0.850 1.230 -2.079; H -0.485 2.029 -1.525"}}, "rates": {"method": "Transition-state theory for this one path, with no tunnelling or recrossing, for a free precursor molecule in 100 Pa of the co-reactant. It's capped where the step or its reverse would outrun the collisions of hard spheres 5 Å across. Where the two bind by over about 90 kJ/mol, most of the precursor can be held as their complex, and reacts more slowly than this. It's the forward rate alone, in the high-pressure limit, so a small molecule at a reactor's pressure can be far slower, and a surface far faster. The rates aren't checked against measurements, and an error of 10 kJ/mol changes one 8-fold at 300 °C. The methods share their entropies, whose error can be tenfold too, and isn't in the spread.", "200 °C": {"log10_of_the_rate_per_s": {"ωB97M-V": 0.0, "PBE0-D3(BJ)": 1.6, "r²SCAN-D4": 2.4, "ωB97M(2)": -0.4, "CCSD(T)": -0.2}, "spread_across_methods_in_powers_of_ten": 2.8, "in_ωB97M-V": {"set_by": "the saddle", "ΔH_kJ_per_mol": 19, "log10_of_the_prefactor_of_exp(−ΔH/RT)_per_s": 2.1}}, "300 °C": {"log10_of_the_rate_per_s": {"ωB97M-V": 0.4, "PBE0-D3(BJ)": 1.8, "r²SCAN-D4": 2.4, "ωB97M(2)": 0.1, "CCSD(T)": 0.3}, "spread_across_methods_in_powers_of_ten": 2.3, "in_ωB97M-V": {"set_by": "the saddle", "ΔH_kJ_per_mol": 20, "log10_of_the_prefactor_of_exp(−ΔH/RT)_per_s": 2.3}}, "400 °C": {"log10_of_the_rate_per_s": {"ωB97M-V": 0.8, "PBE0-D3(BJ)": 1.9, "r²SCAN-D4": 2.5, "ωB97M(2)": 0.5, "CCSD(T)": 0.7}, "spread_across_methods_in_powers_of_ten": 2.0, "in_ωB97M-V": {"set_by": "the saddle", "ΔH_kJ_per_mol": 21, "log10_of_the_prefactor_of_exp(−ΔH/RT)_per_s": 2.4}}}, "species": [{"species": "AlMe2Cl", "name": "chlorodimethylaluminium (DMAC)", "formula": "C2H6AlCl", "spin": "singlet", "starts_relaxed": {"by the learned potential": 16, "by DFT, until clearly higher": 1}, "in_PBE0-D3(BJ)": {"bonds_to_the_centre": [{"ligand": "Me", "count": 2, "distances_Å": {"Al–C": 1.941}, "bond_order": 0.83, "relaxed_force_constant_N_per_m": 238, "ligand's_intrinsic_charge_e": -0.37}, {"ligand": "Cl", "count": 1, "distances_Å": {"Al–Cl": 2.114}, "bond_order": 0.94, "relaxed_force_constant_N_per_m": 235, "ligand's_intrinsic_charge_e": -0.39}], "angles_degrees": {"C–Al–C": [128], "C–Al–Cl": [116]}, "centre's_charge_e": {"intrinsic": 1.14, "Bader": 2.31}, "dipole_moment_D": 2.12, "highest_filled_level_eV": -7.92, "orbital_gap_eV": 7.22, "zero_point_energy_kJ_per_mol": 189.9, "entropy_at_298_K_J_per_mol_K": 350, "strongest_harmonic_infrared_bands_[cm⁻¹,km/mol]": [[454, 36], [693, 64], [722, 99], [748, 165], [1220, 48]], "atoms_Å": "Al 0.000 0.000 0.000; C -1.931 0.052 -0.186; H -2.400 -0.671 0.487; H -2.225 -0.234 -1.200; H -2.353 1.036 0.026; C 1.180 1.457 0.505; H 0.649 2.398 0.658; H 1.944 1.617 -0.261; H 1.714 1.215 1.428; Cl 0.928 -1.859 -0.391"}}, {"species": "NH3", "name": "ammonia", "formula": "H3N", "smiles": "N", "spin": "singlet"}, {"species": "AlMeCl(NH2)", "name": "amidochloro(methyl)aluminium", "formula": "CH5AlClN", "spin": "singlet", "starts_relaxed": {"by the learned potential": 24, "by DFT, until clearly higher": 1}, "in_PBE0-D3(BJ)": {"bonds_to_the_centre": [{"ligand": "Me", "count": 1, "distances_Å": {"Al–C": 1.935}, "bond_order": 0.83, "relaxed_force_constant_N_per_m": 244, "ligand's_intrinsic_charge_e": -0.37}, {"ligand": "Cl", "count": 1, "distances_Å": {"Al–Cl": 2.106}, "bond_order": 0.92, "relaxed_force_constant_N_per_m": 244, "ligand's_intrinsic_charge_e": -0.4}, {"ligand": "NH2", "count": 1, "distances_Å": {"Al–N": 1.759}, "bond_order": 0.95, "relaxed_force_constant_N_per_m": 405, "ligand's_intrinsic_charge_e": -0.4}], "angles_degrees": {"C–Al–Cl": [121], "C–Al–N": [124], "Cl–Al–N": [115]}, "centre's_charge_e": {"intrinsic": 1.16, "Bader": 2.37}, "dipole_moment_D": 2.31, "highest_filled_level_eV": -7.66, "orbital_gap_eV": 7.0, "zero_point_energy_kJ_per_mol": 165.7, "entropy_at_298_K_J_per_mol_K": 339, "strongest_harmonic_infrared_bands_[cm⁻¹,km/mol]": [[414, 128], [463, 33], [746, 184], [855, 144], [1562, 56]], "atoms_Å": "Al 0.000 0.000 0.000; C -1.126 -1.510 -0.445; H -2.175 -1.208 -0.501; H -0.853 -1.955 -1.404; H -1.060 -2.286 0.321; Cl -0.175 0.959 1.867; N 1.211 0.671 -1.085; H 1.800 1.458 -0.868; H 1.416 0.326 -2.008"}}, {"species": "CH4", "name": "methane", "formula": "CH4", "smiles": "C", "spin": "singlet"}], "run_times": ["search over shapes, conformers and spins, with the learned potential OrbMol-v2, 4 runs (4 to 10 atoms): 11 to 34 s each on 4 vCPUs (AMD EPYC, Intel Xeon).", "PBE0-D3(BJ) relaxations and vibrations, in the DFT code, 4 runs (4 to 10 atoms): 7 to 29 s each on 4 vCPUs (AMD EPYC).", "single points in four functionals, with PBE0's charges and bond orders, in the DFT code, 5 runs (4 to 14 atoms): 14 to 43 s each on 4 vCPUs (AMD EPYC).", "CCSD(T) in a triple-zeta basis, and MP2 in a quadruple-zeta one, in the DFT code, 2 runs (9 to 10 atoms): 10 to 15 s each on 8 vCPUs (AMD EPYC).", "CCSD(T) in a triple-zeta basis, and MP2 in a quadruple-zeta one, in the DFT code, 2 runs (4 to 5 atoms): 3 to 5 s each on 4 vCPUs (AMD EPYC).", "search for the saddle point, with the learned potential OrbMol-v2 (14 atoms): 172 s on 4 vCPUs (AMD EPYC).", "PBE0-D3(BJ) saddle search and vibrations, in the DFT code (14 atoms): 35 s on 4 vCPUs (AMD EPYC).", "CCSD(T) in a triple-zeta basis, and MP2 in a quadruple-zeta one, in the DFT code (14 atoms): 26 s on 16 vCPUs (AMD EPYC)."]}